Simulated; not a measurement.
{"formula": "PdCu3Zn", "space_group": "C2/m", "property": "relaxed structure and formation energy", "method": {"name": "r²SCAN", "program": "dft", "known_error": "On alloys and other crystals with few anions or none in our tests, it missed measured formation enthalpies by 0.05 eV per atom and volumes by 1.5% on average. Its competing phases and elements may have used any of our builds. Put on one zero, their energies agreed within 0.13 meV per atom in nine of ten, but about one magnetic run in fifty ended in another state."}, "notes": ["DFT took every step of the relaxation. No distortion of lower symmetry was looked for, except any that an order of spins or orbitals brings, so the crystal may be unstable against one.", "The hull is built from a list of measured and predicted phases of these elements, in the same method. Most of those were relaxed by a learned potential and then loosely by DFT, which in a few left the potential's cell as it was.", "In our tests the cohesive energies of 22 transition metals missed by 0.4 eV per atom on average, and a compound carries its elements' errors in proportion.", "The states at the Fermi level are averaged over about 0.1 eV.", "A label such as Cu1 counts that element's sites, in the structure's order.", "The formation energy is relative to fcc Pd (ferromagnetic in r²SCAN, unlike the real metal; the moments lower that metal by about 10 meV per Pd atom), fcc Cu and hcp Zn.", "Our list of phases has no other structure of this formula, so none was compared."], "caution": "Some of these results are doubtful; see the notes after them.", "structure": {"cell": {"a": 7.157, "b": 4.113, "c": 8.865, "beta": 105.25}, "sites": [["Pd", "4i", 0.2495, 0, 0.2485], ["Cu", "4i", 0.0466, 0, 0.6392], ["Cu", "4i", 0.1466, 0, 0.9405], ["Cu", "4i", 0.3509, 0, 0.5522], ["Zn", "4i", 0.4498, 0, 0.8497]], "relaxed_in": "r²SCAN", "before_relaxation": {"source": "a calculated one from the Alexandria database", "space_group": "C2/m", "cell": {"a": 7.311, "b": 4.134, "c": 8.963, "beta": 104.04}, "sites": [["Pd", "4i", 0.2492, 0, 0.2481], ["Cu", "4i", 0.0474, 0, 0.6392], ["Cu", "4i", 0.1462, 0, 0.9402], ["Cu", "4i", 0.351, 0, 0.5517], ["Zn", "4i", 0.4493, 0, 0.8489]]}}, "values": {"formation_energy_eV_per_atom": -0.144, "energy_above_hull_meV_per_atom": 95, "cohesive_energy_eV_per_atom": 3.59, "band_gap_eV": 0.0, "states_at_fermi_level_per_eV_per_atom": 0.3, "unenhanced_sommerfeld_coefficient_mJ_per_K2_per_mol_of_atoms": 0.7, "density_g_per_cm3": 9.56, "volume_Å3_per_atom": 12.59, "magnetic_order": "none", "dimensions_of_bonding": 3, "is_polar": false, "nearest_neighbours_Å": {"Cu–Cu": 2.38, "Cu–Zn": 2.5, "Pd–Zn": 2.52}, "neighbours": {"Pd": "3 Zn at 2.52 Å and 11 Cu at 2.57 to 2.94 Å", "Cu1": "8 Cu at 2.38 to 2.90 Å and 3 Pd at 2.57 Å", "Cu2": "6 Zn (3 at 2.50, 2 at 2.97 and 1 at 3.00 Å), 4 Cu (2 at 2.58 and 2 at 2.59 Å) and 4 Pd (1 at 2.63, 2 at 2.87 and 1 at 2.89 Å)", "Cu3": "9 Cu (6 at 2.49 to 2.54 and 3 at 2.88 to 2.90 Å), 1 Zn at 2.54 Å and 4 Pd (1 at 2.60, 2 at 2.92 and 1 at 2.94 Å)", "Zn": "10 Cu (4 at 2.50 to 2.54 and 6 at 2.97 to 3.00 Å), 3 Pd at 2.52 Å and 1 Zn at 2.57 Å"}, "lowest_mixture_of_other_formulas": [{"formula": "Cu", "share_of_atoms": 0.6}, {"formula": "PdZn", "space_group": "P4/mmm", "share_of_atoms": 0.4, "formation_energy_eV_per_atom": -0.596, "structure_is_from": "the Materials Project"}], "energy_above_that_mixture_meV_per_atom": 95, "lower_form_from_a_second_start": {"space_group": "C2/m", "cell": {"a": 8.188, "b": 3.691, "c": 8.318, "beta": 90.36}, "sites": [["Pd", "4i", 0.2466, 0, 0.251], ["Cu", "4i", 0.0536, 0, 0.6415], ["Cu", "4i", 0.1463, 0, 0.9485], ["Cu", "4i", 0.3537, 0, 0.5466], ["Zn", "4i", 0.4506, 0, 0.8473]]}}, "notes_on_the_results": {"notes": ["The crystal's structure is within 0.1 Å of space group R-3m.", "Started from a learned potential's guess instead, DFT relaxes the crystal into another form, with space group C2/m and 12.57 Å³ per atom, which is 18 meV per atom lower, and which the energy above the hull doesn't count.", "Neighbours in that form: Pd has 3 Zn (2 at 2.58 and 1 at 2.62 Å) and 9 Cu at 2.61 to 2.64 Å [cuboctahedron]. Cu1 has 7 Cu at 2.51 to 2.66 Å, 3 Pd at 2.62 Å and 2 Zn at 2.66 Å [cuboctahedron]. Cu2 has 4 Cu (1 at 2.55, 2 at 2.65 and 1 at 2.66 Å), 5 Zn (2 at 2.58 and 3 at 2.63 Å) and 3 Pd at 2.64 Å [cuboctahedron]. Cu3 has 8 Cu at 2.52 to 2.62 Å, 3 Pd (1 at 2.61 and 2 at 2.63 Å) and 1 Zn at 2.62 Å [cuboctahedron]. Zn has 3 Pd (2 at 2.58 and 1 at 2.62 Å), 8 Cu at 2.58 to 2.66 Å and 1 Zn at 2.66 Å [cuboctahedron]. The shortest Pd–Pd distance is 3.69 Å.", "The other values and the later notes are of the crystal, and not of that form.", "No lower state came from starting with parallel or opposed spins."]}, "run_times": {"relaxation_and_ground_state": ["The learned potential PET-MAD, first guess at the structure, which DFT may not use (10 atoms): 15 s on 4 vCPUs (AMD EPYC).", "r²SCAN single point, 6 runs (10 atoms): from 12 s (288 k-points, light settings) to 34 s (80 k-points, spin-polarised) on 4 vCPUs, summing to 2.0 min.", "r²SCAN single point, 11 runs: from 6 s (10 atoms, 288 k-points, spin-polarised, light settings) to 36 s (20 atoms, 144 k-points, spin-polarised, light settings) on 16 vCPUs, summing to 2.8 min.", "r²SCAN relaxation, 6 runs (10 atoms): from 11 s (120 k-points, 8 steps) to 71 s (720 k-points, 7 steps) on 16 vCPUs, summing to 2.7 min.", "r²SCAN single point with band energies (10 atoms, 405 k-points, bands at 501 k-points): 17 s on 16 vCPUs (AMD EPYC).", "Together these used 1.7 vCPU-hours."]}}